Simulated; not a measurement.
{"formula": "MgIn3Sn3", "space_group": "R-3", "property": "optical response and colour of a metal", "method": {"name": "r²SCAN", "program": "dft", "known_error": "In our tests on 21 metals, its reflectance near 633 nm missed the measured one by 4 percentage points in the median, but by 19 to 28 in copper, TiN and AuAl₂, and in an earlier test by 38 in VN."}, "notes": ["The spectrum is that of independent particles, without local fields or spin–orbit coupling. The free electrons' damping isn't calculated, but taken as 0.1 eV. The transitions between bands are smeared by 0.1 eV, and their lifetimes, which would smooth peaks and dips, are left out.", "A reflectance is a flat surface's at normal incidence, and the colour is that of its mirror reflection in daylight. They and ε are means over polarisations. The film is free-standing and has that mean ε, and the sunlight is AM1.5G. The sphere is far smaller than the wavelength, and a value for a range is a mean over photon energy.", "The lowest plasmon is taken as the first energy at which ε₁ rises through zero with an ε₂ under 2, or under 5 if that zero is sharp. The strongest peak of energy loss can lie far higher. Over 8 eV ε₁ often grazes zero, so the plasmon can be many eV wide, and another zero could have counted. Its energy hasn't been tested against measurement.", "The remaining notes are on the crystal's structure and ground state.", "r²SCAN puts grey tin, the reference for Sn, about 0.1 eV per atom too far below white tin, the metal (against the real difference in Mehl et al., arXiv:2010.07168). So a metal's formation energy can be about 0.1 eV too high for each Sn atom, as our fit to measured intermetallics also finds, with a wide scatter. That changes its energy above the hull only where elemental Sn is a competing phase."], "structure": {"cell": {"a": 8.818, "c": 16.132}, "sites": [["Mg", "6c", 0, 0, 0.2444], ["In", "18f", 0.0561, 0.2361, 0.4153], ["Sn", "18f", 0.0595, 0.2452, 0.9173]], "relaxed_in": "r²SCAN", "starting_structure": "a calculated one from the Alexandria database"}, "values": {"unscreened_plasma_energy_of_free_electrons_eV": 6.16, "polarisation_of_plasmon_and_onset": "none, as they are those of the mean ε", "lowest_plasmon_eV": 12.08, "interband_onset_eV": null, "reflectance_percent": {"450 nm": 88, "550 nm": 87, "633 nm": 87, "650 nm": 87}, "permittivity_at_633_nm": {"ε1": -42, "ε2": 23}, "interband_ε2": {"0.5 eV": 293, "0.75 eV": 148, "1 eV": 86, "1.25 eV": 53, "1.5 eV": 39, "2 eV": 21, "3 eV": 6.1, "5 eV": 1.3}, "plasmonic_quality_−ε1/ε2_at_633_nm": 1.8, "colour_CIELAB": {"L*": 95, "a*": 0, "b*": 0, "C*": 0}, "sunlight_absorbed_by_an_opaque_piece_percent": 12, "daylight_through_a_10_nm_film_percent": 12, "width_of_hyperbolic_range_eV": 0.0, "absorption_of_a_small_sphere_in_water_um2_per_um3": {"400 to 700 nm": 4.0, "700 to 1350 nm": 1.1}, "mean_interband_ε2_from_800_to_2500_nm": 107}, "ground_state": {"method": "r²SCAN", "program": "dft", "energy_above_hull_meV_per_atom": 120, "magnetic_order": "none"}, "notes_on_the_results": {"notes": ["The free electrons' plasma energy is 6.16 eV (6.1 across c and 6.2 along c). With the transitions between bands, the lowest plasmon lies at 12.08 eV, where the mean ε₁ rises through zero and ε₂, with the free electrons' part, is 0.12.", "The mean ε₂ of the transitions between bands is already over 1 at 0.3 eV, the lowest energy that is looked at, so no onset is given. A clear window, in which it stays under 1 just above the plasmon, is looked for only where the plasmon lies under 5 eV.", "The absorption of a small sphere of it in water has no strong, clear peak between 0.5 and 5 eV, but rises to 60 μm² per μm³ by 5 eV. The sphere's plasmon needs ε₁ near −3.5 and a small ε₂."]}, "run_times": {"this_property": ["r²SCAN single point with independent-particle optics (14 atoms, 175 k-points, 192 bands, k·p interpolation between the k-points): 47 s on 16 vCPUs (AMD EPYC)."]}}